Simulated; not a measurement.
{"series": "Loss of CO from Re(CO)5Z as a neutral molecule, in the gas", "what_changes": "the ligand Z, which stays", "about": "These values are gathered from the members' own records, and the series may have further members that aren't given here. A pair of members is compared in the methods that have both. The methods disagree on it if two put it in opposite orders, each by more than any stated margin, and it's otherwise too close to tell if one is within that margin. Signs are counted likewise. A percentage is null where the mean size is within the margin. Agreement between methods doesn't show that they're right.", "quantities": [{"quantity": "the reaction's enthalpy at 298 K, in kJ/mol", "methods_and_checks": ["Single points, in Gaussian bases, on PBE0-D3(BJ) structures, with shared vibrational and spin–orbit terms. CCSD(T) is in a triple-zeta basis, with MP2's correction to quadruple zeta. A member may never have been made. The check that follows covers only the members that are marked as within it. On 25 measured binding enthalpies of neutral ligands (mostly CO on transition metals, and amines and ethers on group 13), ωB97M-V is off by a mean of 13 kJ/mol (12%), and misses the marks that were set beforehand."]}, {"quantity": "the length of the bond that breaks, in Å", "methods_and_checks": ["Relaxed in PBE0-D3(BJ), in the DFT code. On 33 measured gas-phase bond lengths, PBE0-D3(BJ) is off by a mean of 0.009 Å (0.5%), and passes the marks that were set beforehand."], "members": [{"member": "ReH(CO)5 (Z = H)", "PBE0-D3(BJ)": 1.989}, {"member": "ReMe(CO)5 (Z = Me)", "PBE0-D3(BJ)": 1.99}, {"member": "ReEt(CO)5 (Z = Et)", "PBE0-D3(BJ)": 1.991}, {"member": "Re(CF3)(CO)5 (Z = CF3, trifluoromethyl)", "PBE0-D3(BJ)": 1.999}, {"member": "Re(SiH3)(CO)5 (Z = SiH3, silyl)", "PBE0-D3(BJ)": 1.989}, {"member": "ReCl(CO)5 (Z = Cl)", "PBE0-D3(BJ)": 2.003}, {"member": "ReBr(CO)5 (Z = Br)", "PBE0-D3(BJ)": 2.002}, {"member": "ReI(CO)5 (Z = I)", "PBE0-D3(BJ)": 2.001}]}]}